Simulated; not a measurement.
{"formula": "BaCuSi", "space_group": "P2_13", "property": "surface energy and work function", "of": {"face": "(1 0 0)", "termination": "Si, with Ba at 0.23 Å beneath it as cut"}, "method": {"name": "r²SCAN on a slab", "program": "dft", "known_error": "In our r²SCAN tests, work functions were 0.2 eV too low on average and up to 0.7 (37 faces of 16 crystals), and five elements' mean surface energies within 21% of measurement; compounds' are untested."}, "notes": ["The surface stress is rough: in our test on one face of a metal, it went from 0.8 to 1.9 N/m with the mesh and the thickness.", "The slab is bare and stoichiometric. A learned potential (PET-OMat) chose its cut and starting positions, from which r²SCAN relaxed it. A reconstruction may have been missed, and no other thickness was tried."], "structure": {"cell": {"a": 6.618}, "sites": [["Ba", "4a", 0.1244, 0.1244, 0.1244], ["Cu", "4a", 0.3983, 0.3983, 0.3983], ["Si", "4a", 0.8413, 0.8413, 0.8413]], "relaxed_in": "r²SCAN", "starting_structure": "a calculated one from the Alexandria database", "slab": {"atoms": 24, "thickness_A": 13.2, "surface_cell": {"a": 6.62, "b": 6.62, "gamma": 90.0}}}, "values": {"surface_energy_J_per_m2": 0.79, "work_function_eV": 3.04, "tensile_surface_stress_averaged_over_directions_N_per_m": 0.5, "outer_atoms_move_out_from_slab_middle_A": {"Si": -0.15}}, "ground_state": {"method": "r²SCAN", "program": "dft", "energy_above_hull_meV_per_atom": 21, "magnetic_order": "none"}, "notes_on_the_results": {"notes": ["The cut breaks 9.1 Ba–Ba (4.05 Å), 9.1 Ba–Cu (3.14 to 3.50 Å), 9.1 Ba–Si (3.41 Å) and 4.6 Cu–Si (2.37 Å) bonds per nm², for the two new faces together.", "Another cut of this face gives 0.77 J/m²."]}, "run_times": {"this_property": ["The learned potential PET-OMat, first guess at the structure, which DFT may not use (12 atoms): 12 s on 4 vCPUs (AMD EPYC).", "The learned potential PET-OMat, screening and relaxations of candidate slabs, 3 runs (at most 112 atoms): from 51 s (1 face) to 3.2 min (8 faces) on 16 vCPUs, summing to 5.1 min.", "r²SCAN relaxation in a fixed cell, 5 runs (cell with vacuum): from 41 s (24 atoms, 36 k-points, 5 steps) to 2.1 min (48 atoms, 18 k-points, 6 steps) on 16 vCPUs, summing to 6.4 min.", "r²SCAN single point, 7 runs: from 46 s (24 atoms, 81 k-points, cell with vacuum) to 4.2 min (48 atoms, 36 k-points, cell with vacuum) on 16 vCPUs, summing to 9.8 min.", "r²SCAN single point (12 atoms, 792 k-points): 3.4 min on 4 vCPUs (Intel Xeon Platinum 8488C).", "Together these used 5.9 vCPU-hours.", "These runs were for 5 cuts of its faces together."]}}